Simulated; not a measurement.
{"property": "capture of carriers at a defect's level", "host": "α-quartz SiO₂", "formula": "SiO2", "space_group": "P3_221", "defect": "Sn on a site of Si next to a vacancy of Si", "symbol": "Sn_Si–v_Si", "level": "(0/-1)", "series": ["Capture at the levels of Sn_Si–v_Si in α-quartz SiO₂", "Capture at the (0/-1) level of Sn_Si in α-quartz SiO₂, alone and with a neighbouring defect", "Capture at the (0/-1) level of v_Si in α-quartz SiO₂, alone and with a neighbouring defect"], "method": "Every value is calculated by DFT, and not measured, in our plane-wave PAW DFT code. Each is under its method's name: the screened hybrid HSE06; DD-r²SCAN, which is r²SCAN with a share of 1/ε∞ = 0.417 of unscreened exact exchange; the middle-range hybrid HISS; or plain r²SCAN, whose gap is too narrow. The cell has 144 sites, on r²SCAN's lattice, with one mean-value k-point and smooth cutoffs centred on 510 eV (HSE06 and HISS) and 540 eV (DD-r²SCAN and r²SCAN). Each charge's start came from a search of many sites, shapes and spins in r²SCAN and HSE06, on an earlier build. HSE06 relaxed those starts. To find two states that a downhill path joins, one charge's structure is then given the other charge and relaxed. Each method relaxed both states at those spins, and followed each along the line through the minima, with closed shells kept unpolarised. Lower electronic states were searched for at both minima's structures, and not at the other points. The points take a looser SCF tolerance than the default, which moved a test's energy by under 0.2 meV. Where the carrier leaves its orbital on the defect, the difference of the two curves is extended as a straight line. Levels have Kumagai and Oba's correction (Phys. Rev. B 89, 195205), and count from that method's own band edges. The ions beyond the cell are added, as a second vibration that a point charge displaces, to the relaxation energies, Huang–Rhys factors, light, barriers and cross-sections. Cross-sections follow Alkauskas, Yan and Van de Walle (Phys. Rev. B 90, 075202), on each method's anharmonic curves. All take HSE06's electron–phonon coupling with the bands within 26 meV of the edge, uncorrected for the cell's charge, and a point charge's Sommerfeld factor at HSE06's harmonic mean mass. That analysis is by our own code. There is no spin–orbit coupling, dispersion term, vibrational entropy or narrowing of the gap by vibrations.", "lab_check": {"result": "This kind missed most of the marks that were set before it was compared with measurements. Only its levels passed. The figures are HSE06's, mostly for Si, Ge and GaN, and no gate oxide or silicon nitride was checked.", "levels": "Passed in HSE06 and DD-r²SCAN, and missed in the other two. 55 of 57 were found, and missed by 0.13 eV on average (10% of the gap), and by up to 0.67. DD-r²SCAN's missed by 0.13, HISS's by 0.18 and r²SCAN's by 0.28. Differences within a host missed by 0.14 eV, which is 90% of their mean size, though those over 0.2 eV had the right sign in 93% of pairs. The only three in oxides (Ga₂O₃ and ZnO) were all about 0.4 eV too shallow (34 to 71% of their depth). HSE06's gaps of GaN and AlN are 8% too narrow, and the other hybrids' 5 to 16% too wide. Oxides' gaps may be further off.", "relaxation_energies": "Missed. 20 were too large by 0.17 eV on average (53% of the measured mean), as an offset and not a factor, and the other hybrids' were larger still. In GaN about 0.07 eV of that comes from how the measured ones are defined. Changes within a host were good to 28%, and those over 0.1 eV had the right sign in 96% of pairs. Ten phonon energies were 37% too low, largely as they leave out the ions beyond the cell.", "light": "Missed. All 16 energies were too low, by 0.45 eV on average (17%; DD-r²SCAN's missed by 12% and HISS's by 11%) and by up to 1.3 in ZnO, though changes over 0.2 eV within a host all had the right sign. Ten widths in GaN were within 11% on average, but their order was unreliable.", "cross_sections": "Missed badly. 30 of 44 got a value. The 16 that release under three times their relaxation energy were off by a median factor of 10, and by up to 10⁵. The other 14 were off by a median factor of about 6,000, and by up to 10¹⁰ or more, nearly all too low, as were all 7 at attractive centres.", "barriers": "Missed. The cross-sections' own had a value for only 11, which missed by 0.02 eV on average, or as much as their size. Of the 16 classical barriers on the curves, 8 were under 0.1 eV, and the rest were 0.12 to 2.3 eV. So a high barrier or a small cross-section here doesn't show that the real capture is slow."}, "known_error": "A random sample, of 69 levels of 25 defects, was repeated in HSE06 in a cell about twice as large, at one k-point. In gaps over 2 eV the levels moved by 0.3% of the gap on average, the relaxation energies by 1.5% of their mean and the barriers by 5% of theirs. In narrower gaps those were 1.3%, 7% and 27%, the last mostly in a few cases. Cross-sections typically moved under twofold, but at worst by over 10⁵ (in Ge). By the later, fuller set of those repeats, about one in nine distances between the minima, and one in seven Huang–Rhys factors, moved by 10% or more. Searching 26 crossings in all coordinates changed their barriers by about 20% of their mean, and lowered 5 by over 0.1 eV. In a small cell, VASP's HSE06 repeated 172 sums of the two relaxation energies to 0.3% of their mean in the wider gaps, and to 0.5% in the narrower. In one more it ended in another electronic state, and was 55% higher. A barrier that rests on an extended curve is rough. Searching 61 defects again, with three times the random moves, found a lower state at 7 of their 183 stable charges (4%).", "definitions": "Q is the mass-weighted distance along the straight line from the higher charge's minimum (x = 0) to the lower's (x = 1). A charge's relaxation energy is its energy at the other's structure above its own minimum. Its phonon energy is from the cell's curvature along Q about that minimum, and its Huang–Rhys factor counts the phonons in its relaxation. A barrier on the curves is the least classical energy at which the two states meet, with the carrier at its band's edge. Tunnelling or a crossing off the line can make a real activation energy far lower, and a repulsive centre's field adds to it. Marcus's is (released − λ)²/4λ, for the mean relaxation energy λ, where the two are within twofold. A capture is inverted if it releases more than the final charge's relaxation energy. Light's energies are vertical ones, between the level and that band's edge. They're given where they lie in the gap and both charges keep the carrier on the defect, and don't show that it glows. A width is at half height, for a Gaussian. It takes one vibration along the line for all those in the cell, and so is narrower than they would give wherever soft and stiff ones both take part. A cross-section is for direct capture by many phonons alone, into one final structure, and is the coefficient over √(3kT/m), with the density-of-states mass. It leaves out capture through excited or hydrogen-like states, other vibrations, Auger capture and light, so a real one can be far larger. The carrier is taken to be in its band, though many oxides trap holes by themselves. A host's atom between the sites, with an empty site beside it, has sometimes just swung aside by about 1 Å, with its bonds whole. A small v is a vacancy.", "notes_with_values_in_HSE06_unless_they_name_another_method": ["Some of these results are doubtful; see the notes after them."], "band_gap_eV": {"HSE06": 7.82, "DD-r²SCAN": 10.58, "HISS": 8.97, "r²SCAN": 6.61}, "level_above_valence_band_eV": {"HSE06": 3.11, "DD-r²SCAN": 4.37, "HISS": 3.67, "r²SCAN": 1.98}, "distance_between_the_minima_u½Å": {"HSE06": 6.16, "DD-r²SCAN": 7.33, "HISS": 7.2, "r²SCAN": 5.68}, "longest_move_of_an_atom_Å": {"HSE06": 0.61, "DD-r²SCAN": 1.14, "HISS": 1.11, "r²SCAN": 0.61}, "part_of_each_relaxation_energy_from_ions_beyond_the_cell_eV": 0.33, "states": [{"charge": 0, "net_spin_μB": 0, "structure_in_HSE06": "One O lies between the sites, with 2 O at 1.41 to 1.43 Å. One Sn lies 0.84 Å from a 4-fold site of Si, with 4 O at 1.90 to 2.01 Å. A 4-fold site of Si is empty, 1.23 Å from the O and 2.33 Å from the Sn. A 2-fold site of O is empty, 1.59 Å from the O and 1.15 Å from the Sn. The two empty sites are 1.62 Å apart. Those two atoms are 2.68 Å apart.", "relaxation_energy_eV": {"HSE06": 2.64, "DD-r²SCAN": 4.5, "HISS": 4.25, "r²SCAN": 1.73}, "phonon_energy_meV": {"HSE06": 47, "DD-r²SCAN": 89, "HISS": 90, "r²SCAN": 45}, "Huang_Rhys_factor": {"HSE06": 52.0, "DD-r²SCAN": 50.0, "HISS": 46.0, "r²SCAN": 34.0}}, {"charge": -1, "net_spin_μB": 1, "structure_in_HSE06": "One O lies between the sites, with 1 O at 1.41 Å and 1 Sn at 2.08 Å. One Sn lies about midway between a 2-fold site of O and a 4-fold site of Si, both empty, with 5 O at 1.93 to 2.08 Å. A 4-fold site of Si is empty, 1.40 Å from the O and 2.10 Å from the Sn. Those two atoms are 2.08 Å apart.", "relaxation_energy_eV": {"HSE06": 3.0, "DD-r²SCAN": 3.67, "HISS": 3.46, "r²SCAN": 3.04}, "phonon_energy_meV": {"HSE06": 26, "DD-r²SCAN": 31, "HISS": 30, "r²SCAN": 25}, "Huang_Rhys_factor": {"HSE06": 110.0, "DD-r²SCAN": 110.0, "HISS": 110.0, "r²SCAN": 110.0}}], "electron_capture": {"reaction": "Sn_Si–v_Si(0) + e⁻ → Sn_Si–v_Si(-1)", "centre": "neutral", "energy_released_eV": {"HSE06": 4.71, "DD-r²SCAN": 6.21, "HISS": 5.31, "r²SCAN": 4.63}, "barrier_rests_on_an_extended_curve_in": "HSE06, DD-r²SCAN, HISS and r²SCAN", "barrier_on_the_curves_eV": {"HSE06": "0.1 to 0.4, by where the extension begins", "DD-r²SCAN": "0.3 to 1.6, by where the extension begins", "HISS": "0.1 to 0.8, by where the extension begins"}, "Marcus's_barrier_eV": {"HSE06": 0.32, "DD-r²SCAN": 0.28, "HISS": 0.14, "r²SCAN": 0.53}, "emitted_light_eV": {"HSE06": 1.72, "DD-r²SCAN": 2.54, "HISS": 1.85, "r²SCAN": 1.59}, "absorbed_light_that_frees_the_carrier_eV": {"HSE06": 7.35, "r²SCAN": 6.36}, "direct_multiphonon_cross_section_at_300_K_cm²": {"r²SCAN": 6.8e-17}, "in_HSE06": {"coupling_eV_per_u½Å": 0.022, "coupling_taken_at": "Sn_Si–v_Si(-1)", "Sommerfeld_factor_at_300_K": 1.0}}, "hole_capture": {"reaction": "Sn_Si–v_Si(-1) + h⁺ → Sn_Si–v_Si(0)", "centre": "attractive", "energy_released_eV": {"HSE06": 3.11, "DD-r²SCAN": 4.37, "HISS": 3.67, "r²SCAN": 1.98}, "barrier_on_the_curves_eV": {"HSE06": 0.08, "DD-r²SCAN": 0.01, "r²SCAN": 0.03}, "Marcus's_barrier_eV": {"HSE06": 0.01, "DD-r²SCAN": 0.01, "HISS": 0.0, "r²SCAN": 0.02}, "emitted_light_eV": {"HSE06": 0.47, "r²SCAN": 0.25}, "absorbed_light_that_frees_the_carrier_eV": {"HSE06": 6.11, "DD-r²SCAN": 8.04, "HISS": 7.13, "r²SCAN": 5.02}, "no_cross_section": "No usable electron–phonon coupling was obtained."}, "agreement_between_methods": {"the_level_lies": {"in the gap's lower half": "HSE06, DD-r²SCAN, HISS and r²SCAN"}, "the_electron's_capture_is": {"inverted": "HSE06, DD-r²SCAN, HISS and r²SCAN"}, "the_hole's_capture_is": {"inverted": "HSE06 and r²SCAN", "not inverted": "DD-r²SCAN and HISS"}, "range_of_λ_among_the_hybrids_as_percent_of_its_mean": 35}, "atoms_in_HSE06": {"orbital_that_takes_the_carrier": "By Löwdin's projections at x = 0.5 and one k-point, which can make like atoms differ, it has 44% on O2 (mostly p), 38% on O1 (mostly p) and 9% on O3 (mostly p), and 0% on the half of the atoms that is furthest from the defect.", "bonds_and_near_distances_that_change_most_Å_from_0_to_-1": ["O2–O1 1.407 → 2.252", "O2–O3 2.305 → 3.042", "O1–Sn1 2.675 → 2.083", "O2–O4 2.796 → 2.975", "Si1–O2 1.701 → 1.619", "O7–Sn1 2.006 → 2.058", "O4–Sn1 2.005 → 2.044", "Si2–O4 1.631 → 1.594"], "columns": "atom | place at x = 0, in Å from the defect's middle | move to x = 1, in Å | moments at x = 0 and 1, in μB | Bader charges likewise", "nearest_atoms": ["O1 | 0.98 0.71 0.24 | -0.20 -0.14 -0.56 | 0.00 0.28 | -0.09 -0.44", "Sn1 | -1.33 -0.44 -0.48 | 0.23 0.11 0.06 | 0.00 0.00 | 2.63 2.68", "O2 | 0.83 0.81 1.64 | -0.40 0.20 0.22 | 0.00 0.58 | -0.78 -1.11", "O3 | 1.88 -0.36 -0.04 | -0.18 -0.12 -0.42 | 0.00 0.06 | -0.80 -0.82", "O4 | -0.37 -1.59 0.85 | 0.04 -0.11 0.04 | 0.00 0.00 | -1.46 -1.51", "O5 | -2.95 -0.75 0.46 | 0.17 0.23 0.06 | 0.00 0.00 | -1.51 -1.53", "O6 | -1.49 -1.42 -2.11 | 0.04 0.01 0.12 | 0.00 0.00 | -1.48 -1.51", "O7 | -1.85 1.20 -1.51 | 0.02 0.04 -0.02 | 0.00 0.00 | -1.49 -1.53", "Si1 | 1.81 1.95 2.44 | -0.20 -0.01 0.02 | 0.00 0.04 | 3.33 3.33", "Si2 | -0.80 -2.29 2.26 | 0.02 -0.04 0.02 | 0.00 0.00 | 3.33 3.33"]}, "curves_in_HSE06": {"columns": "x | Q in u½Å | the cell's energy in eV above its own minimum, of Sn_Si–v_Si(0) | of Sn_Si–v_Si(-1). Brackets mark a point that the curve leaves out, as one charge's electrons are changing their state there or before it, and a dash one that wasn't obtained.", "points": ["-0.38 | -2.36 | 2.663 | (5.526)", "-0.30 | -1.88 | 1.451 | (4.275)", "-0.22 | -1.34 | 0.630 | (3.413)", "-0.15 | -0.95 | 0.284 | (3.037)", "0.00 | 0.00 | 0.000 | (2.664)", "0.17 | 1.03 | 0.187 | (2.443)", "0.33 | 2.05 | 0.575 | 1.584", "0.50 | 3.08 | 1.018 | 0.823", "0.67 | 4.11 | 1.461 | 0.344", "0.83 | 5.13 | 1.891 | 0.084", "1.00 | 6.16 | 2.305 | 0.000", "1.21 | 7.48 | 2.835 | 0.142", "1.44 | 8.86 | (3.507) | 0.617", "1.65 | 10.17 | (4.375) | 1.412", "1.87 | 11.52 | – | 2.591"]}, "host_crystal": {"primitive_cell_Å": ["4.9192 0.0000 0.0000", "-2.4596 4.2602 0.0000", "0.0000 0.0000 5.4160"], "supercell_matrix": [[-2, 1, 0], [-2, -3, 0], [2, 1, 2]], "nearest_image_Å": 13, "means_over_directions_in_r²SCAN": {"optical_permittivity": 2.4, "static_permittivity": 4.5, "mean_longitudinal_optical_phonon_meV": 124}, "masses_of_one_band_and_valley_in_HSE06": {"electron": {"density_of_states": 0.49, "harmonic_mean": 0.49}, "hole": {"density_of_states": 4.2, "harmonic_mean": 3.0}}}, "notes_on_the_results": {"notes_with_values_in_HSE06_unless_they_name_another_method": ["At the other charge's structure Sn_Si–v_Si(0) has a lower electronic state than the one whose values are given: by 0.85 eV in HSE06 (net spin 0 μB), 2.83 eV in DD-r²SCAN (net spin 2 μB), 2.26 eV in HISS (net spin 2 μB) and 0.34 eV in r²SCAN (net spin 2 μB).", "The search for starts, in HSE06 or r²SCAN, met a state well under its own lowest Sn_Si–v_Si(-1), at this charge or another, in which the host had rearranged further or another defect had formed. That state wasn't taken as a start.", "In HSE06, DD-r²SCAN, HISS and r²SCAN the carrier changes its orbital on the defect between the minima. The curves keep to one orbital, so barriers beyond that change are less sure.", "In HSE06, DD-r²SCAN, HISS and r²SCAN an atom moves by over 0.6 Å, so one straight vibration describes the change only roughly.", "In DD-r²SCAN and HISS an atom ended over 0.25 Å from its start, so the values are for another structure than HSE06's.", "A level that involves a strongly relaxed state can depend on the cell. "]}, "run_times": ["HSE06 relaxation and search for lower electronic states in our DFT code, 3 runs (143 atoms): 19 to 20 s each on one H100.", "HSE06 in our DFT code: both charges' relaxations, the points of both curves, and the searches for lower electronic states (143 atoms): 171 s on one H100.", "HSE06 relaxation of the perfect supercell, and band edges in the primitive cell, in our DFT code (144 atoms): 15 s on one H200.", "HSE06 electron–phonon couplings with the band edges in our DFT code (143 atoms): 120 s on one H100.", "DD-r²SCAN in our DFT code: both charges' relaxations, the points of both curves, and the searches for lower electronic states (143 atoms): 394 s on one H100.", "DD-r²SCAN relaxation of the perfect supercell, and band edges in the primitive cell, in our DFT code (144 atoms): 14 s on one H200.", "HISS in our DFT code: both charges' relaxations, the points of both curves, and the searches for lower electronic states (143 atoms): 416 s on one H100.", "HISS relaxation of the perfect supercell, and band edges in the primitive cell, in our DFT code (144 atoms): 24 s on one H200.", "r²SCAN in our DFT code: both charges' relaxations, the points of both curves, and the searches for lower electronic states (143 atoms): 753 s on 32 vCPUs (AMD EPYC 9755).", "r²SCAN relaxation of the perfect supercell, and band edges in the primitive cell, in our DFT code (144 atoms): 10 s on 32 vCPUs (AMD EPYC)."]}